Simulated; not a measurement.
{"material": "CrGe on c-BN(001)", "family": "contacts to nitride semiconductors", "design": {"semiconductor": "c-BN", "face": "(001)", "contact": "CrGe"}, "method": "Our DFT code. The contact is strained by up to 7% to fit the semiconductor's face, in up to eight orientations. For each, the learned potential PET-MAD searches where the two crystals end and how their outer atoms lie. Cells are ranked by its interface energy plus its energy for straining 1 nm of the contact. The lowest four, of those within 0.4 J/m² of the lowest, are relaxed in r²SCAN with PAW at 480 eV. Each alternates semiconductor and contact, with no vacuum and two interfaces, which are searched separately. Unless the face is polar, its barrier is the mean of the two. The electrostatic potential in the semiconductor's middle places the bulk's HSE06 band edges against r²SCAN's Fermi level, and the result is the mean over the cells. A cell's k-mesh is shifted to leave out the zone's centre and its other high-symmetry points, so that r²SCAN's narrow gap holds the Fermi level back less. VASP supplied the edges' small steps from the k-mesh to the true extrema, and the valence edge's rise by spin–orbit coupling.", "check_against_measurements": {"summary": "This method failed its comparison with measurements on such contacts. Against published electron barriers of 13 contacts on GaN and AlN, it was 1.16 eV off (root mean square), though studies of n-type and p-type layers differ by more than that among themselves. Within one study, the difference between two contacts was 1.00 eV off, which is worse than the 0.42 eV of predicting none. AlGaN₂, BN, most compounds and interface energies are unchecked. That comparison came before the search was made to favour stoichiometric faces, and a rerun of most of its cases was still worse than predicting none. The calculated gaps of GaN and AlN are 3.15 and 5.61 eV, against a measured 3.43 (Liu et al., MRS Proceedings) and 6.02 (Physical Review B 82, 075208, 2010). So these values are this method's, and aren't known to be a real contact's.", "properties": {}}, "no_result": "1 of its 1 cells gave no result, as their electrons didn't reach self-consistency, their distances or energies were impossible, or their runs were lost.", "run_times": ["structure search with the learned potential PET-MAD (114 atoms): 778 s on 16 vCPUs (AMD EPYC)."]}